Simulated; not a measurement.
{"material": "amorphous SiO₂/largely crystalline HfO₂ with an oxide layer of 75% Ga and 25% Ba", "family": "dipole layers between amorphous silica and largely crystalline hafnia", "design": {"dopant": "Ga", "codopant": "Ba", "share": 25}, "added_cations_1e14_per_cm2": {"Ba": 1.81, "Ga": 5.44}, "method": "Learned potentials made this structure. NEP89 quenched the two films, and PET-MAD relaxed them, and then, with every mass set to 25 u, melted the middle of the stack at 5000 K, held it at 3200 K for 4.5 ps, cooled it to 1400 K in 9 ps and then to 100 K, and relaxed it. r²SCAN at 500 eV (PAW, Γ point, dipole correction) then relaxed it for up to 12 steps, towards 0.12 eV/Å. Atoms tagged 0 stayed where the potentials put them, and those tagged 2 moved as one body. The undoped stacks' and crystalline oxides' values were calculated beforehand in the DFT code, with the same PAW files. A threshold shift is the vacuum step of a blank, which is the same stack with a layer of HfO₂, less this stack's.", "check_against_measurements": "This method missed its check: for six elements, differences between mean shifts were 0.32 V off, where 0.25 was allowed and predicting no change gives 0.44. That supports a large change's direction, and not its size. The other quantities are unchecked. No measured shift was compared for Ba. No measured shift was compared for Ga.", "limits": "There is no silicon channel, gate metal or fixed charge, and the layer was put at the interface by hand. The potentials have no explicit long-range electrostatics. PET-MAD's energies favour large dipoles more than r²SCAN's do, so it probably exaggerates differences between layers. The slab's free faces can set its gap. The melt's height is fixed by an assumed volume for each oxide, which the added thickness mostly repeats.", "note": "This is one small glass. Its step scatters from glass to glass by 0.6 to 1.2 V, depending on the layer, so only the mean of many is a prediction. A state's shares are as the DFT code divides it among the atoms, and another division would give other shares.", "zero_of_the_shifts": "The blank only adds HfO₂ to HfO₂, which should shift nothing, yet its vacuum step lies 0.26 ± 0.05 V from that of the stack with no layer, for an unknown cause. So the zero of these shifts is unsure by about that much, and those from the blank were mostly more negative than the measured ones.", "threshold_shift_of_all_cells_V": {"mean": -0.39, "standard_error": 0.079, "cells": 128, "mean_from_the_stack_with_no_layer": -0.126}, "r2SCAN": {"vacuum_step_hafnia_less_silica_eV": -1.198, "slab_gap_eV": 4.152, "highest_filled_state_shares": {"Si": 0.0, "O": 0.95, "Hf": 0.05, "Ga": 0.0, "Ba": 0.0}, "lowest_empty_state_shares": {"Si": 0.08, "O": 0.6, "Hf": 0.08, "Ga": 0.22, "Ba": 0.02}, "threshold_shift_V": -0.408, "largest_force_left_eV_per_angstrom": 0.106, "dopants": {"Ba": {"effective_coordination_number": 5.07, "oxygen_bond_angstrom": 2.708, "share_of_its_oxygens_on_Si": 0.58, "share_of_its_oxygens_on_Hf": 0.5}, "Ga": {"effective_coordination_number": 4.23, "oxygen_bond_angstrom": 1.875, "share_of_its_oxygens_on_Si": 0.42, "share_of_its_oxygens_on_Hf": 0.58}}, "Si_O_Si_bridges": 40, "oxygens_on_one_Si": 16, "O_O_bonds": 0}, "structure_from_the_learned_potentials": {"cell_angstrom": [10.5, 10.5, 29.0], "elements": "Si Si O O Si O O Si O Si Si Si O O O O Si Si O O O O Si O O O O O Si O Si O O O O O Si O Si O Si O O O O O O O O O Si O Si Si Si Si O Si O O O O O Si Si O O O O O O Si O Hf O Hf O O O O O O O O O Hf O Hf Hf O O O O O O Hf Hf O Hf Hf O O O O O O Hf Hf O Hf Hf Hf O O Hf O Hf O O Hf O Hf O O Hf Hf O Hf O O O O O O Hf O O O O Hf O Hf O O O O Ga O Ga O O O O Ba Ga O Ga O O O Ga Ba Ga", "tags": "0110000100011010001011010101101001010110101110000001011100011110110101012221211111212112122112121111211222211121222122222222121122211122112211111111111111111111111", "positions_angstrom": [[4.136, 7.156, 6.402], [4.612, 9.693, 13.52], [5.05, 9.694, 15.039], [8.192, 3.64, 8.72], [0.783, 10.255, 6.054], [3.46, 0.611, 9.086], [5.888, 6.121, 8.62], [4.089, 6.352, 11.7], [10.328, 5.417, 7.998], [1.398, 2.364, 6.547], [1.23, 7.497, 5.973], [6.515, 7.35, 12.482], [7.632, 7.108, 13.625], [1.045, 3.868, 6.123], [2.517, 2.852, 9.775], [9.166, 0.664, 8.919], [3.33, 0.616, 7.478], [4.938, 7.411, 9.017], [5.569, 6.009, 12.348], [4.761, 0.127, 6.939], [6.386, 2.684, 13.292], [9.064, 9.43, 18.373], [5.347, 4.935, 7.598], [2.191, 1.531, 11.728], [4.253, 4.158, 8.507], [5.523, 8.616, 12.711], [7.31, 9.97, 7.155], [9.396, 7.583, 9.248], [8.817, 7.441, 10.756], [4.71, 5.647, 6.282], [0.894, 2.733, 11.819], [0.608, 2.029, 7.928], [0.932, 1.259, 5.418], [9.404, 8.435, 11.841], [3.703, 7.352, 7.96], [3.567, 5.016, 10.948], [5.804, 9.42, 7.223], [4.875, 2.824, 11.068], [6.946, 2.818, 14.917], [8.168, 1.87, 6.773], [10.468, 1.448, 9.294], [9.794, 10.191, 6.65], [2.905, 9.585, 13.532], [4.778, 0.623, 12.696], [1.122, 6.499, 10.133], [0.265, 6.257, 5.529], [1.03, 7.616, 7.602], [5.348, 8.243, 6.155], [2.071, 10.156, 7.072], [5.714, 8.797, 8.727], [7.937, 3.423, 7.146], [10.273, 2.383, 10.646], [8.584, 0.428, 7.397], [2.43, 1.241, 10.116], [3.857, 3.735, 10.043], [0.509, 5.822, 11.494], [6.418, 3.913, 6.97], [10.377, 4.962, 6.436], [2.784, 7.264, 5.545], [4.343, 7.417, 10.501], [9.366, 5.873, 11.202], [6.13, 1.702, 15.719], [0.619, 2.4, 13.325], [0.256, 6.779, 8.767], [4.895, 2.26, 12.69], [6.442, 4.321, 15.357], [2.973, 2.084, 6.849], [7.208, 7.378, 10.97], [0.846, 8.879, 5.202], [1.052, 4.324, 11.64], [8.918, 4.305, 6.192], [7.916, 10.292, 17.519], [3.501, 0.363, 23.733], [10.12, 7.36, 22.27], [5.987, 2.111, 21.97], [0.692, 5.45, 19.382], [5.984, 5.61, 21.977], [4.552, 7.642, 20.056], [10.202, 1.924, 17.794], [2.391, 4.133, 19.098], [3.903, 9.121, 17.812], [3.802, 6.506, 17.617], [0.735, 9.109, 21.978], [7.2, 7.61, 19.497], [0.733, 5.611, 21.983], [7.719, 5.76, 15.958], [4.392, 2.057, 17.84], [2.208, 2.111, 23.362], [5.61, 7.706, 18.089], [8.749, 3.859, 23.738], [8.71, 2.116, 21.774], [0.941, 9.332, 16.866], [4.603, 0.468, 20.165], [3.463, 2.118, 21.778], [6.505, 7.127, 16.428], [10.12, 3.86, 22.267], [2.091, 7.69, 17.566], [4.691, 3.847, 20.235], [3.575, 2.294, 19.577], [8.845, 2.262, 19.548], [5.985, 9.11, 21.974], [1.952, 6.96, 15.476], [9.871, 7.046, 20.107], [3.461, 9.108, 21.781], [3.498, 3.86, 23.736], [8.707, 5.61, 21.782], [2.206, 5.609, 23.366], [2.206, 1.168, 14.014], [6.416, 9.646, 17.546], [3.346, 9.462, 19.77], [2.206, 9.109, 23.365], [0.525, 0.109, 18.502], [8.749, 0.363, 23.728], [8.748, 7.36, 23.74], [7.455, 9.109, 23.362], [2.188, 0.829, 19.3], [10.123, 0.361, 22.261], [6.308, 3.859, 23.788], [3.458, 5.61, 21.78], [7.457, 2.111, 23.358], [3.498, 7.36, 23.735], [4.873, 0.361, 22.264], [6.31, 0.362, 23.788], [1.058, 3.859, 23.794], [3.897, 5.604, 19.569], [7.455, 5.609, 23.365], [10.081, 3.907, 20.102], [4.861, 0.447, 16.619], [1.06, 0.361, 23.788], [1.058, 7.362, 23.798], [6.307, 7.361, 23.79], [0.647, 6.206, 17.555], [0.613, 6.603, 12.908], [9.941, 0.534, 20.166], [4.87, 3.86, 22.262], [8.709, 9.106, 21.78], [7.424, 3.58, 19.834], [2.164, 6.702, 19.595], [0.735, 2.112, 21.974], [4.87, 7.358, 22.264], [3.642, 2.768, 13.577], [7.67, 5.477, 19.575], [8.598, 10.293, 16.044], [1.505, 8.936, 19.181], [0.574, 1.007, 15.273], [3.224, 1.137, 15.656], [10.184, 2.512, 15.966], [0.894, 3.914, 15.808], [1.92, 7.843, 13.813], [8.447, 5.321, 17.747], [5.838, 5.684, 18.792], [0.222, 8.803, 14.145], [1.092, 0.404, 9.804], [3.737, 3.979, 16.09], [8.71, 8.501, 19.898], [3.156, 6.887, 12.843], [10.292, 9.865, 15.547], [7.711, 1.181, 18.313], [9.489, 6.332, 15.09], [8.555, 2.882, 15.118], [0.57, 5.688, 15.744], [7.685, 3.838, 10.957], [9.486, 7.541, 13.511]]}, "structure_after_r2SCAN": {"cell_angstrom": [10.5, 10.5, 29.0], "elements": "Si Si O O Si O O Si O Si Si Si O O O O Si Si O O O O Si O O O O O Si O Si O O O O O Si O Si O Si O O O O O O O O O Si O Si Si Si Si O Si O O O O O Si Si O O O O O O Si O Hf O Hf O O O O O O O O O Hf O Hf Hf O O O O O O Hf Hf O Hf Hf O O O O O O Hf Hf O Hf Hf Hf O O Hf O Hf O O Hf O Hf O O Hf Hf O Hf O O O O O O Hf O O O O Hf O Hf O O O O Ga O Ga O O O O Ba Ga O Ga O O O Ga Ba Ga", "tags": "0110000100011010001011010101101001010110101110000001011100011110110101012221211111212112122112121111211222211121222122222222121122211122112211111111111111111111111", "positions_angstrom": [[4.136, 7.156, 6.402], [4.698, 9.826, 13.476], [5.143, 9.852, 14.99], [8.192, 3.64, 8.72], [0.783, 10.255, 6.054], [3.46, 0.611, 9.086], [5.888, 6.121, 8.62], [4.1, 6.396, 11.694], [10.328, 5.417, 7.998], [1.398, 2.364, 6.547], [1.23, 7.497, 5.973], [6.531, 7.427, 12.449], [7.673, 7.19, 13.564], [1.045, 3.868, 6.123], [2.53, 2.885, 9.771], [9.166, 0.664, 8.919], [3.33, 0.616, 7.478], [4.938, 7.411, 9.017], [5.58, 6.084, 12.35], [4.761, 0.127, 6.939], [6.443, 2.867, 13.223], [9.205, 9.714, 18.223], [5.347, 4.935, 7.598], [2.192, 1.576, 11.71], [4.253, 4.158, 8.507], [5.564, 8.712, 12.667], [7.31, 9.97, 7.155], [9.394, 7.59, 9.217], [8.819, 7.496, 10.728], [4.71, 5.647, 6.282], [0.894, 2.795, 11.791], [0.608, 2.029, 7.928], [0.932, 1.259, 5.418], [9.394, 8.531, 11.775], [3.703, 7.352, 7.96], [3.586, 5.052, 10.949], [5.804, 9.42, 7.223], [4.934, 2.888, 11.014], [7.037, 3.018, 14.835], [8.168, 1.87, 6.773], [10.458, 1.469, 9.294], [9.794, 10.191, 6.65], [2.992, 9.727, 13.476], [4.895, 0.745, 12.643], [1.138, 6.53, 10.116], [0.265, 6.257, 5.529], [1.03, 7.616, 7.602], [5.348, 8.243, 6.155], [2.071, 10.156, 7.072], [5.714, 8.797, 8.727], [7.937, 3.423, 7.146], [10.286, 2.445, 10.612], [8.584, 0.428, 7.397], [2.43, 1.273, 10.105], [3.87, 3.768, 10.043], [0.523, 5.893, 11.491], [6.418, 3.913, 6.97], [10.377, 4.962, 6.436], [2.784, 7.264, 5.545], [4.35, 7.452, 10.493], [9.384, 5.948, 11.206], [6.293, 1.846, 15.615], [0.619, 2.456, 13.293], [0.256, 6.779, 8.767], [4.968, 2.377, 12.641], [6.488, 4.496, 15.298], [2.973, 2.084, 6.849], [7.21, 7.418, 10.931], [0.846, 8.879, 5.202], [1.053, 4.391, 11.645], [8.918, 4.305, 6.192], [8.044, 10.575, 17.394], [3.656, 0.649, 23.591], [10.276, 7.647, 22.128], [6.142, 2.397, 21.828], [0.848, 5.72, 19.299], [6.14, 5.896, 21.835], [4.701, 7.927, 19.921], [10.315, 2.226, 17.673], [2.543, 4.415, 18.965], [4.038, 9.387, 17.695], [3.947, 6.77, 17.483], [0.891, 9.395, 21.835], [7.358, 7.893, 19.37], [0.888, 5.898, 21.841], [7.797, 5.942, 15.872], [4.517, 2.33, 17.683], [2.363, 2.398, 23.22], [5.761, 7.978, 17.972], [8.905, 4.146, 23.596], [8.865, 2.402, 21.632], [1.044, 9.527, 16.74], [4.751, 0.746, 20.018], [3.618, 2.404, 21.636], [6.663, 7.368, 16.328], [10.276, 4.147, 22.125], [2.216, 7.935, 17.459], [4.843, 4.122, 20.091], [3.738, 2.57, 19.438], [8.983, 2.542, 19.418], [6.141, 9.396, 21.832], [2.038, 7.172, 15.394], [10.026, 7.34, 19.973], [3.617, 9.395, 21.639], [3.654, 4.146, 23.594], [8.863, 5.896, 21.639], [2.362, 5.896, 23.224], [2.278, 1.289, 13.967], [6.559, 9.903, 17.451], [3.476, 9.749, 19.639], [2.362, 9.395, 23.223], [0.674, 0.4, 18.341], [8.905, 0.65, 23.586], [8.903, 7.647, 23.598], [7.611, 9.395, 23.22], [2.334, 1.118, 19.144], [10.279, 0.647, 22.119], [6.463, 4.146, 23.646], [3.613, 5.896, 21.638], [7.613, 2.398, 23.216], [3.653, 7.646, 23.593], [5.029, 0.648, 22.121], [6.466, 0.649, 23.646], [1.213, 4.145, 23.652], [4.046, 5.881, 19.431], [7.611, 5.896, 23.223], [10.241, 4.169, 19.974], [4.984, 0.661, 16.543], [1.216, 0.648, 23.646], [1.213, 7.649, 23.655], [6.463, 7.647, 23.648], [0.769, 6.444, 17.471], [0.64, 6.728, 12.867], [10.1, 0.812, 20.015], [5.025, 4.146, 22.12], [8.865, 9.393, 21.638], [7.581, 3.866, 19.754], [2.314, 6.993, 19.46], [0.891, 2.399, 21.832], [5.026, 7.645, 22.122], [3.69, 2.898, 13.472], [7.806, 5.752, 19.47], [8.692, 10.56, 15.904], [1.633, 9.235, 19.057], [0.716, 1.199, 15.301], [3.351, 1.323, 15.557], [10.284, 2.748, 15.831], [0.987, 4.152, 15.654], [1.969, 8.016, 13.732], [8.578, 5.545, 17.642], [5.983, 5.964, 18.682], [0.282, 8.999, 14.023], [1.088, 0.436, 9.808], [3.79, 4.224, 15.965], [8.867, 8.794, 19.754], [3.165, 6.973, 12.806], [10.371, 10.054, 15.447], [7.835, 1.459, 18.191], [9.564, 6.568, 15.054], [8.648, 3.145, 14.994], [0.65, 5.921, 15.679], [7.674, 3.967, 10.952], [9.529, 7.702, 13.458]]}, "run_times": ["melt and quench of 2 cells with the learned potential PET-MAD, 64 runs (163 atoms): 2,168 to 7,586 s each on 4 vCPUs (AMD EPYC, Intel Xeon).", "r²SCAN relaxation, 128 runs (163 atoms): 116 to 710 s each on 16 vCPUs (AMD EPYC, Intel Xeon).", "HSE06 single point, 4 runs (163 atoms): 454 to 679 s each on 16 vCPUs (AMD EPYC)."]}